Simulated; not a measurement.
{"formula": "TlCrCl3", "space_group": "Pnma", "property": "refractive index and optical absorption", "method": {"name": "r²SCAN+U+rVV10 by independent particles, moved to HSE06's gap, without excitons, local fields, phonons or spin–orbit coupling", "program": "dft", "known_error": "We have no test on magnets, and in our tests on 54 other crystals with direct gaps over 1.2 eV, it missed the refractive index measured below the gap by 3% on average."}, "notes": ["The onsets share the error of HSE06's gap. In our tests on 44 magnetic insulators of 3d metals, HSE06 missed the measured gap, mostly an edge of absorption, by 0.7 eV on average, and was usually too wide.", "Coordinates of k are in the reciprocal axes of the conventional cell.", "The remaining notes are on the crystal's structure and ground state.", "In our tests on five chlorides and bromides, the gap in r²SCAN with a U was up to 1.5 eV too narrow.", "r²SCAN+U+rVV10 can choose the wrong magnetic order, or give one to a crystal that really has none."], "caution": "Some of these results are doubtful; see the notes after them.", "structure": {"cell": {"a": 8.75, "b": 3.901, "c": 14.256}, "sites": [["Tl", "4c", 0.0604, 0.25, 0.1708], ["Cr", "4c", 0.3413, 0.25, 0.9494], ["Cl", "4c", 0.2282, 0.25, 0.7994], ["Cl", "4c", 0.3247, 0.25, 0.5035], ["Cl", "4c", 0.468, 0.25, 0.0991]], "relaxed_in": "r²SCAN+U+rVV10 (U = 1 eV on Cr)", "starting_structure": "a guess, made by putting other elements into another crystal's structure, and relaxing or resizing it with learned potentials"}, "values": {"refractive_index_at_long_wavelengths": 1.97, "electronic_permittivity": 3.9, "refractive_index_at_589_nm": 2.03, "refractive_index_at_589_nm_by_polarisation": {"along a": 2.01, "along b": 2.04, "along c": 2.04}, "birefringence_at_long_wavelengths": 0.023, "birefringence_at_589_nm": 0.032, "abbe_number": null, "onset_of_direct_absorption_at_1_per_μm_eV": 2.87, "onset_above_band_gap_eV": 0.2, "onset_of_direct_absorption_at_10_per_μm_eV": 4.08, "direct_absorption_at_589_nm_per_μm": 0, "efficiency_of_an_ideal_solar_cell_0.5_μm_thick_by_direct_absorption_percent": 4.2}, "ground_state": {"method": "r²SCAN+U+rVV10", "program": "dft", "energy_above_hull_meV_per_atom": 12, "magnetic_order": "antiferromagnetic"}, "notes_on_the_results": {"notes": ["Every transition is moved up by 1.51 eV, which makes the least direct gap 2.69 eV, as in HSE06. That is also its band gap, to within 0.02 eV.", "The transition across r²SCAN+U+rVV10's least direct gap, at the zone-boundary point k = (0, 0, 0.5), is forbidden or nearly so: its Kane energy 2|p|²/m is under 0.01 eV. The first transition at that point whose mean Kane energy is 1 eV or more lies 2.74 eV higher.", "Some polarisation reaches 1 per μm at 2.77 eV, and at 2.96 eV all of them do, a spread of 0.20 eV. By axis, it is first reached at 2.96 eV along a, 2.77 eV along b and 2.91 eV along c. In between, the strongest absorption falls back to 1.6 per μm, at 2.96 eV.", "Up to 10 eV, the mean ε₂, smoothed by 0.1 eV, has peaks of 0.40 at 3.1 eV, 0.87 at 4.1 eV and 6.0 at 8.1 eV.", "The mean index rises by 0.0497 from 656 to 486 nm, for an Abbe number of 20.7, which doesn't count, since the crystal absorbs at or near those wavelengths.", "Sunlight (AM1.5G) offers 4.3 mA/cm² above the band gap of 2.67 eV, of which a film 500 nm thick on a mirror, with no reflection at its front, absorbs 2.0. With only the radiative loss of a perfect absorber with that gap, a film's efficiency would be 4.2%. That is as uncertain as the absorption near the edge.", "The shift exceeds the gap that it corrects, so the strength of the absorption near the edge is uncertain. Where that absorption is strong, the index is uncertain too, even at long wavelengths. In a magnet one shift for all transitions is crude, and those within an ion's own shell, which colour many such crystals, are missing. If p, d or f levels of Tl form a band edge, spin–orbit coupling mixes them, which can brighten a weak or forbidden transition, though not one that parity forbids, and can shrink the spread between polarisations.", "The remaining notes are on the crystal's structure and ground state.", "The crystal lies 12 meV per atom above another structure of this formula, one from our own calculations in space group P2_1/c."]}, "run_times": {"this_property": ["HSE06 single point with band energies (20 atoms, 24 k-points, bands at 5 k-points, spin-polarised): 1.9 min on 32 vCPUs (Intel Xeon).", "r²SCAN+U+rVV10 single point with independent-particle optics (20 atoms, 84 k-points, 42-point k-mesh for the optics, 205 bands, k·p interpolation between the k-points, spin-polarised): 3.5 min on 16 vCPUs (Intel Xeon).", "r²SCAN+U+rVV10 single point with independent-particle optics (20 atoms, 84 k-points, 1 k-point for the optics, 50 empty bands, spin-polarised): 1.9 min on 16 vCPUs (Intel Xeon).", "Together these used 2.5 vCPU-hours."]}}